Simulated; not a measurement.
{"formula": "Ba2ScNbO6", "space_group": "Fm-3m", "property": "lattice thermal conductivity", "of": {"temperature_K": 600}, "method": {"name": "the phonons' Boltzmann equation with three-phonon, four-phonon and isotope scattering, and wave-like tunnelling between branches, on forces from r²SCAN", "program": "The DFT code, phono3py 4.13 and FourPhonon 1.3, with our own scripts for the force constants", "known_error": "In our test of r²SCAN near 300 K on 7 crystals with such strongly damped phonons, it was typically a factor of 1.4 from the measured value, and mostly too low."}, "notes": ["The crystal is taken as perfectly ordered, and any mixing of its elements on one kind of site, as in a solid solution, would usually lower the conductivity, and greatly if their masses differ widely.", "The conductivity is a mean over directions, for the perfect lattice as it is at 0 K, whether or not that survives to this temperature.", "The force constants were fitted to the forces in 52 randomly displaced supercells, with Born charges found by perturbation theory with r²SCAN.", "The strongest bonds set the cubic forces' share, which says little of a loosely held atom.", "The carriers' medians are weighted by the heat that each mode carries, and that of the free path needn't be the product of the other two. These medians follow whichever modes still carry the heat, so more scattering can raise them.", "Branches are counted from the lowest at each wavevector.", "The phonons' mesh has 729 wavevectors, and a listed mode's share of the heat is that of all its equivalent wavevectors together. The modes nearest Γ also stand for the longer waves that the mesh misses, so their shares, and those of the lowest frequencies, depend on the mesh.", "Tunnelling between branches is in the conductivity, and is left out of the shares of the heat and of the medians.", "The grains' walls are taken to scatter every phonon.", "Wavevectors q are in the reciprocal axes of the conventional cell.", "The remaining notes are on the crystal's structure and ground state.", "In a wide-gap oxide of Ti, V, Nb, Ta, Mo or W, the gap in r²SCAN is typically 0 to 15% below the measured edge of absorption, by our tests."], "caution": "Some of these results are doubtful; see the notes after them.", "structure": {"cell": {"a": 8.238}, "sites": [["Ba", "8c", 0.25, 0.25, 0.25], ["Sc", "4a", 0, 0, 0], ["Nb", "4b", 0.5, 0.5, 0.5], ["O", "24e", 0.2571, 0, 0]], "relaxed_in": "r²SCAN", "starting_structure": "a calculated one from the Materials Project"}, "values": {"conductivity_W_per_m_K": 3.6, "isotopically_pure_conductivity_W_per_m_K": 3.6, "conductivity_in_100_nm_grains_W_per_m_K": 3.0, "frequency_below_which_heat_is_carried_in_100_nm_grains_cm-1": {"50%": 126, "90%": 315}, "percent_of_heat_by_the_lowest_three_branches_in_100_nm_grains": 45, "lattice_thermal_diffusivity_mm2_per_s": 1.3, "isochoric_heat_capacity_MJ_per_m3_K": 2.8, "heat_carriers": {"median_free_path_nm": 6.1, "median_speed_km_per_s": 3.4, "median_lifetime_ps": 2.7, "percent_of_heat_capacity_that_carries_half_the_heat": 1.3}, "frequency_below_which_heat_is_carried_cm-1": {"50%": 83, "90%": 294}, "percent_of_heat_by_frequency_cm-1": {"0 to 50": 18, "50 to 100": 37, "100 to 150": 7, "150 to 200": 14, "200 to 250": 7, "250 to 300": 8, "300 to 350": 5, "350 to 400": 4, "over 400": 1}, "percent_of_heat_by_branch": {"1": 15, "2": 18, "3": 23, "4": 1, "5": 1, "6": 2, "7 to 30": 40}, "modes_that_carry_the_most_heat": [{"branch": 3, "at": "q = (1/9, 1/9, 1/9)", "equivalent_wavevectors": 8, "frequency_cm-1": 52, "speed_km_per_s": 6.4, "lifetime_ps": 17, "percent_of_heat": 13.6}, {"branch": 1, "at": "q = (2/9, 0, 0)", "equivalent_wavevectors": 6, "frequency_cm-1": 35, "speed_km_per_s": 3.6, "lifetime_ps": 20, "percent_of_heat": 3.6}, {"branch": 2, "at": "q = (2/9, 0, 0)", "equivalent_wavevectors": 6, "frequency_cm-1": 35, "speed_km_per_s": 3.6, "lifetime_ps": 20, "percent_of_heat": 3.6}, {"branch": 3, "at": "q = (2/9, 0, 0)", "equivalent_wavevectors": 6, "frequency_cm-1": 59, "speed_km_per_s": 5.9, "lifetime_ps": 6.9, "percent_of_heat": 3.5}, {"branch": 1, "at": "q = (1/9, 1/9, 1/9)", "equivalent_wavevectors": 8, "frequency_cm-1": 30, "speed_km_per_s": 3.7, "lifetime_ps": 12, "percent_of_heat": 3.4}, {"branch": 2, "at": "q = (1/9, 1/9, 1/9)", "equivalent_wavevectors": 8, "frequency_cm-1": 30, "speed_km_per_s": 3.7, "lifetime_ps": 12, "percent_of_heat": 3.4}, {"branch": 2, "at": "q = (2/9, 2/9, 0)", "equivalent_wavevectors": 12, "frequency_cm-1": 48, "speed_km_per_s": 3.3, "lifetime_ps": 13, "percent_of_heat": 3.3}, {"branch": 3, "at": "q = (1/3, 1/9, 1/9)", "equivalent_wavevectors": 24, "frequency_cm-1": 90, "speed_km_per_s": 4.3, "lifetime_ps": 3.6, "percent_of_heat": 2.9}], "heat_capacity_weighted_anharmonic_linewidth_percent_of_frequency": 5.1, "cubic_forces_at_classical_thermal_displacements_percent_of_harmonic": 20, "four_phonon_percent_of_heat_carrying_phonons_scattering": 15, "tunnelling_percent_of_conductivity": 18}, "ground_state": {"method": "r²SCAN", "program": "dft", "energy_above_hull_meV_per_atom": 0, "magnetic_order": "none"}, "notes_on_the_results": {"notes": ["The conductivity would be 15% higher without four-phonon scattering, and 1% lower in the relaxation-time approximation.", "Our own correction for the longest sound waves, which phono3py's mesh samples poorly, gives 12% of the conductivity.", "Tunnelling isn't calculated again for the mean values without four-phonon scattering, with one isotope of each element and in grains, but is held at 0.64 W/(m K).", "By the fitted force constants, the lowest optical mode at Γ is 112 cm⁻¹, with 100% of its kinetic energy on O; and the lowest mode of the waves that double the cell, at L, is 90 cm⁻¹, moving the atoms mostly across the wavevector, with 89% of its kinetic energy on Ba.", "At 600 K its phonons are strongly damped. Heat then also shifts their frequencies, which is left out, and can change the value by a third or more.", "A separate calculation of its harmonic spectrum, by frozen waves, found no imaginary mode at its own wavevectors."]}, "run_times": {"this_property": ["Drawing of randomly displaced supercells: 1 s on 4 vCPUs (AMD EPYC).", "r²SCAN single point, 34 runs: from 13 s (30 atoms, 9 k-points) to 36 s (40 atoms, 12 k-points) on 4 vCPUs (AMD EPYC), summing to 14 min.", "r²SCAN single point, 22 runs (50 atoms): from 8 s (2×2×2 k-mesh) to 17 s (9 k-points) on 16 vCPUs (AMD EPYC), summing to 4.1 min.", "r²SCAN DFPT permittivity and Born charges with their ground state (10 atoms, 4×4×4 k-mesh, further k-points of its own for the field's response): 14 s on 4 vCPUs (AMD EPYC).", "phono3py and FourPhonon, phonon Boltzmann transport with three-phonon scattering and randomly sampled four-phonon processes, after a fit of force constants to given forces (10 atoms, 729 three-phonon q-points): 55 s on 16 vCPUs (AMD EPYC).", "Together these used 2.3 vCPU-hours."]}}